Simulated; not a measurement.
{"formula": "Ga2Se3", "space_group": "P6_122", "property": "effective masses", "method": {"name": "r²SCAN+rVV10 without spin–orbit coupling or phonons, as the bare bands' conductivity masses, averaged over each edge's carriers at 300 K", "program": "The DFT code and BoltzTraP2 26.3.1", "known_error": "In our tests against HSE06 with spin–orbit coupling, r²SCAN's mean masses were 8% off for the electrons of 12 semiconductors and 13% off for the holes of nine, which were mostly too light."}, "notes": ["A carrier's mass is the harmonic mean over directions.", "The distance to the next band is the least at one k-point, among the states within 0.1 eV of the edge.", "The remaining notes are on the crystal's structure and ground state.", "The gap in r²SCAN+rVV10 is typically 20 to 30% too narrow, by our tests."], "caution": "The crystal's structure or ground state is in some doubt; see the notes after the results.", "structure": {"cell": {"a": 6.699, "c": 19.153}, "sites": [["Ga", "12c", 0.0078, 0.3139, 0.0279], ["Se", "6a", 0.6453, 0, 0], ["Se", "12c", 0.0449, 0.3512, 0.1572]], "relaxed_in": "r²SCAN+rVV10", "starting_structure": "a guess, made by putting other elements into another crystal's structure, and relaxing or resizing it with learned potentials"}, "values": {"electron_mass_mₑ": 0.18, "electron_masses_by_direction_mₑ": {"in the ab plane": 0.17, "along c": 0.21}, "electron_density_of_states_mass_mₑ": 0.18, "effective_density_of_conduction_states_at_300_K_per_cm3": 1.9e+18, "conduction_bottom_at": "Γ", "distance_to_the_next_conduction_band_eV": 0.1, "hole_mass_mₑ": 0.96, "hole_masses_by_direction_mₑ": {"in the ab plane": 2.1, "along c": 0.46}, "hole_density_of_states_mass_mₑ": 1.0, "effective_density_of_valence_states_at_300_K_per_cm3": 2.5e+19, "valence_top_at": "Γ", "distance_to_the_next_valence_band_eV": 0.25}, "ground_state": {"method": "r²SCAN+rVV10", "program": "dft", "energy_above_hull_meV_per_atom": 34, "magnetic_order": "none"}, "notes_on_the_results": {"notes": ["The remaining notes are on the crystal's structure and ground state.", "The crystal lies 34 meV per atom above another structure of this formula, a measured one (COD 2020137) in space group Cc."]}, "run_times": {"this_property": ["r²SCAN+rVV10 single point with band energies, 6 runs (30 atoms, 32 k-points): from 20 s (bands at 14 k-points) to 5.3 min (bands at 320 k-points) on 16 vCPUs (AMD EPYC), summing to 15 min.", "BoltzTraP2, band interpolation and Boltzmann transport (30 atoms, 6 bands, 309 irreducible k-points): 14 s on 4 vCPUs (AMD EPYC).", "Together these used 4.1 vCPU-hours."]}}